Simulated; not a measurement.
{"what": "Decomposition of SiH3Br in the gas", "formula": "SiH3Br", "about": "The first step by which one uncharged molecule falls into two, in the gas, which competes with atomic layer deposition. Routes of several steps, chains of radicals, reactions between molecules and those on surfaces weren't searched, and any of them can be far faster. The molecule is a precursor, a co-reactant or a possible by-product of a cycle that deposits a conductor, and may never have been made. Formulas show which atoms are joined, and no multiple bonds.", "method": {"program": "The DFT code, in Gaussian basis sets, with all electrons and scalar relativity (X2C), but for the values that are marked as in plane waves.", "search": "The learned potential OrbMol-v2 searched each species' shapes, conformers and spins. It also ranked the breaking of every bond outside a ring, and the usual eliminations, in which an atom or group moves through a ring of up to six to another that then leaves. It sought the saddles of up to six with low products. DFT followed the loss of each ligand from a metal, and what the potential found likeliest of the rest. Retro-ene steps, those that break two bonds of a ring, and most within one alkyl group weren't searched.", "structures": "The lowest few forms of each low spin, and the saddles, were relaxed in PBE0-D3(BJ), which also gave the harmonic vibrations. That used x2c-TZVPPall on C and H, and the energies' basis on other atoms.", "energies": "Single points on those structures, each with a search for lower electronic states, in x2c-TZVPPall (quadruple zeta from K on) with added diffuse functions, and with no counterpoise correction. Open shells are unrestricted, and so is a singlet where that lowers it. Each species has the spin that is lowest in ωB97M-V, which is the main method, and a saddle has the molecule's. ωB97M(2) is a double hybrid, which can fail badly for a partly filled d shell.", "CCSD(T)": "On restricted Hartree–Fock orbitals, in x2c-TZVPPall, plus MP2's change on going to x2c-QZVPPall with added diffuse functions. Hf to Hg instead have cc-pwCVTZ-PP and cc-pwCVQZ-PP, with core potentials. The valence is correlated, with any shells just under it. It isn't extrapolated to a complete basis.", "plane_waves": "Four functionals that are used on metals' surfaces are shown for comparison, and enter no rate. They are PAW single points on the same structures and spins, with 10 Å or more between periodic images, and cutoffs centred on 510 or 570 eV. RPBE has no dispersion, and optB88-vdW is close kin to rev-vdW-DF2, so their agreement shows little.", "thermal_terms": "An ideal gas of rigid rotors with unscaled harmonic vibrations, in one conformer. The entropy of modes under about 100 cm⁻¹ is damped by Grimme's formula. All the methods share these terms, and the spin–orbit shift.", "charges_and_bond_orders": "Intrinsic charges come from the DFT code's own form of intrinsic atomic orbitals, and bond orders are Wiberg–Mayer indices in similar orbitals.", "rates": "A channel with a saddle has transition-state theory's rate, with no tunnelling. One without is a rough ceiling, as no path was calculated: the equilibrium constant, times the rate at which its products would rejoin at every collision of hard spheres 5 Å across. That ceiling and kT/h cap every channel. A barrier to rejoining, a change of spin or the need to line up can make the real rate lower by powers of ten. Each is then slowed to 100 Pa of N2 by Lindemann and Hinshelwood's formula, with strong collisions and harmonic states. They're forward rates alone, and an error of 10 kJ/mol changes one 8-fold at 300 °C. The shared entropies' error can be tenfold too, and isn't in the spread."}, "check_against_measurements": "A check on 9 measured activation energies (of β-hydride elimination from alkyls of B, Al and Ga, and of the decay of SiH4, Si2H6 and GeH4) missed its marks, as only 5 gave a saddle in PBE0. With ωB97M-V added for such saddles, 9 of the same cases give one, and ωB97M-V is off by a mean of 10 kJ/mol (6.3%), and most on Si2H6, whose saddle lies under its products. Its changes between like molecules are 83% off, and too few are clear for a verdict. On 36 measured main-group bond enthalpies (nearly all to H, halogens or alkyls, and none of them to Ga or In), ωB97M-V is off by a mean of 10 kJ/mol (3.1%), and passes the marks that were set beforehand. Those had too few cases like this molecule's fastest channel to check it. Against 5 measured rates of silanes' and aluminium alkyls' eliminations at high pressure, the rates were off by a mean factor of 18.1 in ωB97M-V, 19.8 in PBE0-D3(BJ) and 86.0 in r²SCAN-D4. As free-energy barriers, in ωB97M-V, 8 differences between them of over 0.2 eV (0.68 on average) were 29% off, and 100% had the right sign. So ωB97M-V missed our pass mark (tenfold, with differences under 50% off and 85% right in sign). No transition metal's rate was checked, nor the slowing at low pressure.", "searched": {"starts_of_the_molecule": 16, "channels_ranked_by_the_learned_potential": 4, "saddles_sought": 2, "saddles_that_it_found": 2}, "channels": [{"reaction": "SiH3Br → SiHBr + H2", "how": "H and H join and leave the same Si", "products_less_the_molecule": {"enthalpy_at_298_K_kJ_per_mol": {"ωB97M-V": 188.1, "PBE0-D3(BJ)": 201.3, "r²SCAN-D4": 204.5, "ωB97M(2)": 193.5, "CCSD(T)": 192.0}, "agreement": "They agree on its sign, and span 16 kJ/mol, or 9% of ωB97M-V's.", "the_same_in_plane_waves": {"rev-vdW-DF2": 173.4, "r²SCAN+rVV10": 205.0, "optB88-vdW": 173.3, "RPBE": 168.5}, "PBE0-D3(BJ)_entropy_at_298_K_and_1_bar_J_per_mol_K": 131}, "saddle": {"notes": "It's the lowest of 16 tries with the learned potential, refined in PBE0-D3(BJ). It was followed downhill to both sides in PBE0-D3(BJ).", "over_the_molecule": {"enthalpy_at_298_K_kJ_per_mol": {"ωB97M-V": 255.4, "PBE0-D3(BJ)": 243.4, "r²SCAN-D4": 239.1, "ωB97M(2)": 266.0, "CCSD(T)": 259.2}, "agreement": "They agree on its sign, and span 27 kJ/mol, or 11% of ωB97M-V's.", "the_same_in_plane_waves": {"rev-vdW-DF2": 224.8, "r²SCAN+rVV10": 238.7, "optB88-vdW": 231.7, "RPBE": 224.8}, "PBE0-D3(BJ)_entropy_at_298_K_and_1_bar_J_per_mol_K": 16}, "in_PBE0-D3(BJ)": {"imaginary_wavenumber_cm⁻¹": 1209, "breaking": [{"bond": "Si–H", "length_Å": 1.653, "PBE0_order": 0.78}, {"bond": "Si–H", "length_Å": 1.513, "PBE0_order": 0.73}], "forming": [{"bond": "H–H", "length_Å": 1.212, "PBE0_order": 0.18}], "atoms_Å": "Si 0.000 0.000 0.000; H 0.593 -1.426 -0.590; H -0.500 -1.055 -0.961; H 0.534 -0.668 1.212; Br 1.569 1.284 -0.936"}}, "forward_rate_at_300_°C": {"log10_per_s_in_100_Pa_of_N2": {"ωB97M-V": -10.7, "PBE0-D3(BJ)": -9.7, "r²SCAN-D4": -9.3, "ωB97M(2)": -11.5, "CCSD(T)": -11.0}, "in_ωB97M-V": {"at_high_pressure": {"log10_per_s": -9.4, "Arrhenius_energy_kJ_per_mol": 260, "log10_of_the_prefactor_per_s": 14.3}, "log10_of_the_share_of_10_Pa_of_this_reactant_that_this_step_alone_would_split_at_equilibrium": -3.1}}}, {"reaction": "SiH3Br → SiH2 + HBr", "how": "Br and H join and leave the same Si", "products_less_the_molecule": {"enthalpy_at_298_K_kJ_per_mol": {"ωB97M-V": 306.2, "PBE0-D3(BJ)": 322.3, "r²SCAN-D4": 330.0, "ωB97M(2)": 312.3, "CCSD(T)": 307.4}, "agreement": "They agree on its sign, and span 24 kJ/mol, or 8% of ωB97M-V's.", "the_same_in_plane_waves": {"rev-vdW-DF2": 302.3, "r²SCAN+rVV10": 332.2, "optB88-vdW": 304.5, "RPBE": 291.3}, "PBE0-D3(BJ)_entropy_at_298_K_and_1_bar_J_per_mol_K": 143}, "saddle": {"notes": "It's the lowest of 16 tries with the learned potential, refined in ωB97M-V. It was followed downhill to both sides in ωB97M-V. PBE0-D3(BJ) gave no saddle, so for this barrier the molecule's structure and vibrations are ωB97M-V's too. In ωB97M-V's enthalpy it lies below the separate products.", "over_the_molecule": {"enthalpy_at_298_K_kJ_per_mol": {"ωB97M-V": 288.3, "PBE0-D3(BJ)": 282.0, "r²SCAN-D4": 284.6, "ωB97M(2)": 296.3, "CCSD(T)": 292.3}, "agreement": "They agree on its sign, and span 14 kJ/mol, or 5% of ωB97M-V's.", "the_same_in_plane_waves": {"rev-vdW-DF2": 260.5, "r²SCAN+rVV10": 285.6, "optB88-vdW": 264.8, "RPBE": 259.3}, "ωB97M-V_entropy_at_298_K_and_1_bar_J_per_mol_K": 21}, "in_ωB97M-V": {"imaginary_wavenumber_cm⁻¹": 258, "breaking": [{"bond": "Si–Br", "length_Å": 2.816, "PBE0_order": 0.48}, {"bond": "Si–H", "length_Å": 1.956, "PBE0_order": 0.29}], "forming": [{"bond": "Br–H", "length_Å": 1.498, "PBE0_order": 0.68}], "atoms_Å": "Si 0.000 0.000 0.000; H 1.538 0.432 -1.130; H -1.150 0.882 -0.393; H 0.223 0.589 1.363; Br 1.774 1.910 -1.067"}}, "forward_rate_at_300_°C": {"log10_per_s_in_100_Pa_of_N2": {"ωB97M-V": -14.2, "PBE0-D3(BJ)": -15.5, "r²SCAN-D4": -16.2, "ωB97M(2)": -14.7, "CCSD(T)": -14.3}, "in_ωB97M-V": {"at_high_pressure": {"log10_per_s": -12.1, "Arrhenius_energy_kJ_per_mol": 294, "log10_of_the_prefactor_per_s": 14.7}, "log10_of_the_share_of_10_Pa_of_this_reactant_that_this_step_alone_would_split_at_equilibrium": -8.2}}}, {"reaction": "SiH3Br → SiH3 + Br", "how": "a covalent bond breaks", "products_less_the_molecule": {"enthalpy_at_298_K_kJ_per_mol": {"ωB97M-V": 381.1, "PBE0-D3(BJ)": 376.2, "r²SCAN-D4": 373.8, "ωB97M(2)": 386.4, "CCSD(T)": 381.0}, "agreement": "They agree on its sign, and span 13 kJ/mol, or 3% of ωB97M-V's.", "the_same_in_plane_waves": {"rev-vdW-DF2": 372.7, "r²SCAN+rVV10": 375.8, "optB88-vdW": 369.9, "RPBE": 350.2}, "spin–orbit_shift_within_those_kJ_per_mol (only degenerate radicals' and atoms' first-order lowering)": -15.4, "PBE0-D3(BJ)_entropy_at_298_K_and_1_bar_J_per_mol_K": 129}, "ceiling_on_the_forward_rate_at_300_°C": {"log10_per_s_in_100_Pa_of_N2": {"ωB97M-V": -20.6, "PBE0-D3(BJ)": -20.2, "r²SCAN-D4": -20.0, "ωB97M(2)": -21.0, "CCSD(T)": -20.6}, "in_ωB97M-V": {"at_high_pressure": {"log10_per_s": -18.1, "Arrhenius_energy_kJ_per_mol": 380, "log10_of_the_prefactor_per_s": 16.5}, "log10_of_the_share_of_10_Pa_of_this_reactant_that_this_step_alone_would_split_at_equilibrium": -12.0}}}, {"reaction": "SiH3Br → SiH2Br + H", "how": "a covalent bond breaks", "products_less_the_molecule": {"enthalpy_at_298_K_kJ_per_mol": {"ωB97M-V": 382.6, "PBE0-D3(BJ)": 360.2, "r²SCAN-D4": 360.9, "ωB97M(2)": 382.8, "CCSD(T)": 381.3}, "agreement": "They agree on its sign, and span 23 kJ/mol, or 6% of ωB97M-V's.", "the_same_in_plane_waves": {"rev-vdW-DF2": 368.2, "r²SCAN+rVV10": 360.7, "optB88-vdW": 368.0, "RPBE": 347.0}, "PBE0-D3(BJ)_entropy_at_298_K_and_1_bar_J_per_mol_K": 126}, "ceiling_on_the_forward_rate_at_300_°C": {"log10_per_s_in_100_Pa_of_N2": {"ωB97M-V": -20.6, "PBE0-D3(BJ)": -18.7, "r²SCAN-D4": -18.8, "ωB97M(2)": -20.6, "CCSD(T)": -20.5}, "in_ωB97M-V": {"at_high_pressure": {"log10_per_s": -17.6, "Arrhenius_energy_kJ_per_mol": 384, "log10_of_the_prefactor_per_s": 17.3}, "log10_of_the_share_of_10_Pa_of_this_reactant_that_this_step_alone_would_split_at_equilibrium": -12.1}}}], "these_channels_together": {"conditions": "10 Pa of the vapour in 100 Pa of N2. In ωB97M-V at 300 °C the fastest is SiH3Br → SiHBr + H2, which has the rate of its saddle. It's for single molecules, with no oligomer counted.", "fastest_of_them_at_300_°C": "the same in every method", "log10_of_the_forward_rate_per_s": {"100 °C": {"ωB97M-V": -22.9, "PBE0-D3(BJ)": -21.4, "r²SCAN-D4": -20.8, "ωB97M(2)": -24.3, "CCSD(T)": -23.4}, "200 °C": {"ωB97M-V": -15.5, "PBE0-D3(BJ)": -14.3, "r²SCAN-D4": -13.8, "ωB97M(2)": -16.5, "CCSD(T)": -15.9}, "300 °C": {"ωB97M-V": -10.7, "PBE0-D3(BJ)": -9.7, "r²SCAN-D4": -9.3, "ωB97M(2)": -11.5, "CCSD(T)": -11.0}, "400 °C": {"ωB97M-V": -7.3, "PBE0-D3(BJ)": -6.5, "r²SCAN-D4": -6.2, "ωB97M(2)": -8.0, "CCSD(T)": -7.6}}, "spread_across_methods_in_powers_of_ten": {"100 °C": 3.5, "200 °C": 2.7, "300 °C": 2.2, "400 °C": 1.8}, "°C_at_which_the_forward_rate_reaches_0.01_per_s": {"ωB97M-V": 670, "PBE0-D3(BJ)": 630, "r²SCAN-D4": 615, "ωB97M(2)": 705, "CCSD(T)": 680}, "°C_at_which_SiH3Br → SiHBr + H2_alone_would_split_1%_of_10_Pa_of_its_reactant_at_equilibrium": {"ωB97M-V": 385, "PBE0-D3(BJ)": 430, "r²SCAN-D4": 440, "ωB97M(2)": 400, "CCSD(T)": 395}}, "species": [{"species": "SiH3Br", "spin_in_ωB97M-V": "singlet", "in_PBE0-D3(BJ)": {"bond_lengths_Å": {"Si–H": [1.48], "Si–Br": [2.22]}, "dipole_moment_D": 1.25, "highest_filled_level_eV": -8.46, "orbital_gap_eV": 7.8, "zero_point_energy_kJ_per_mol": 67.2, "entropy_at_298_K_J_per_mol_K": 263, "atoms_Å": "Si 0.000 0.000 0.000; H 0.607 -1.160 -0.689; H -1.418 0.154 -0.394; H 0.118 -0.149 1.467; Br 1.098 1.828 -0.609"}}, {"species": "Br", "spin_in_ωB97M-V": "doublet"}, {"species": "SiH3", "spin_in_ωB97M-V": "doublet", "in_PBE0-D3(BJ)": {"bond_lengths_Å": {"Si–H": [1.49]}, "atoms_Å": "Si 0.000 0.000 0.000; H 0.449 -0.590 1.287; H 0.640 -0.681 -1.155; H 0.249 1.464 -0.035"}}, {"species": "H", "spin_in_ωB97M-V": "doublet"}, {"species": "SiH2Br", "spin_in_ωB97M-V": "doublet", "in_PBE0-D3(BJ)": {"bond_lengths_Å": {"Si–H": [1.49], "Si–Br": [2.21]}, "atoms_Å": "Si 0.000 0.000 0.000; H 0.901 0.367 -1.125; H -0.111 -1.477 0.134; Br -2.015 0.822 -0.413"}}, {"species": "H2", "spin_in_ωB97M-V": "singlet", "in_PBE0-D3(BJ)": {"bond_lengths_Å": {"H–H": [0.74]}, "atoms_Å": "H 0.000 0.000 0.000; H -0.017 0.678 -0.309"}}, {"species": "SiHBr", "spin_in_ωB97M-V": "singlet", "in_PBE0-D3(BJ)": {"bond_lengths_Å": {"Si–H": [1.53], "Si–Br": [2.24]}, "atoms_Å": "Si 0.000 0.000 0.000; H 1.234 0.810 0.393; Br 1.185 -1.780 -0.675"}}, {"species": "HBr", "spin_in_ωB97M-V": "singlet", "in_PBE0-D3(BJ)": {"bond_lengths_Å": {"Br–H": [1.42]}, "atoms_Å": "Br 0.000 0.000 0.000; H 1.057 0.935 -0.142"}}, {"species": "SiH2", "spin_in_ωB97M-V": "singlet", "in_PBE0-D3(BJ)": {"bond_lengths_Å": {"Si–H": [1.52]}, "atoms_Å": "Si 0.000 0.000 0.000; H 1.512 0.040 -0.197; H -0.111 -1.256 -0.858"}}], "relaxed_again_in_plane_waves": {"method": "From the same search, relaxed in rev-vdW-DF2 with the spin held, and with vibrations by finite differences. Its entropy is harmonic, at 1 bar, with softer modes raised to 50 cm⁻¹.", "species": [{"species": "SiH3Br", "in_rev-vdW-DF2": {"spin": "singlet", "entropy_at_298_K_J_per_mol_K": 264, "wavenumbers_cm⁻¹_(imaginary_as_negative)": "407 605 605 898 920 921 2177 2196 2197"}}]}, "run_times": ["search over shapes, conformers and spins, with the learned potential OrbMol-v2, 7 runs (2 to 5 atoms): 10 to 13 s each on 4 vCPUs (AMD EPYC, Intel Xeon).", "rev-vdW-DF2 relaxations and vibrations in plane waves, in the DFT code (5 atoms): 245 s on 8 vCPUs (AMD EPYC).", "single points in four functionals in plane waves, in the DFT code, 14 runs (1 to 5 atoms): 44 to 257 s each on 8 vCPUs (AMD EPYC).", "PBE0-D3(BJ) relaxations and vibrations, in the DFT code, 9 runs (1 to 5 atoms): 3 to 75 s each on 4 vCPUs (AMD EPYC).", "single points in four functionals, with PBE0's charges and bond orders, in the DFT code, 12 runs (1 to 5 atoms): 4 to 38 s each on 4 vCPUs (AMD EPYC).", "survey of the ways to fall apart, with the learned potential OrbMol-v2 (5 atoms): 25 s on 4 vCPUs (AMD EPYC).", "CCSD(T) in a triple-zeta basis, and MP2 in a quadruple-zeta one, in the DFT code, 12 runs (1 to 5 atoms): 2 to 17 s each on 4 vCPUs (AMD EPYC).", "search for a saddle point, with the learned potential OrbMol-v2, 2 runs (5 atoms): 36 to 52 s each on 4 vCPUs (AMD EPYC).", "PBE0-D3(BJ) saddle search and vibrations, in the DFT code, 2 runs (5 atoms): 80 to 86 s each on 4 vCPUs (AMD EPYC).", "ωB97M-V saddle search, relaxations and vibrations, in the DFT code (5 atoms): 252 s on 4 vCPUs (AMD EPYC)."]}